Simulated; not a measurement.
{"formula": "Nb4InB2P", "space_group": "P-6m2", "property": "plasma frequency and Fermi velocity", "method": {"name": "r²SCAN", "program": "The DFT code and BoltzTraP2 26.3.1", "known_error": "In our tests on 28 metals, its plasma frequencies missed the measured ones by 13% in the median and were mostly too high, most of all in the magnets Fe and FeSn, at 1.7 and 2.6 times the measured."}, "notes": ["BoltzTraP2 interpolated the bands from 2240 irreducible k-points. The sums over the Fermi surface are at 300 K, without spin–orbit coupling. The plasma frequency is Drude's, unscreened. All electrons are taken to have one mean free path λ, which isn't calculated. Correlations that make electrons heavier are left out."], "values": {"plasma_frequency_eV": 2.1, "rms_fermi_velocity_1e5_m_per_s": 3.35, "resistivity_times_mean_free_path_1e-16_ohm_m2": 43.8, "lowest_plasma_frequency_eV": 2.01, "highest_plasma_frequency_eV": 2.14, "resistivity_times_mean_free_path_along_best_axis_1e-16_ohm_m2": 39.8, "resistivity_times_mean_free_path_along_worst_axis_1e-16_ohm_m2": 54.9}, "structure": {"cell": {"a": 3.302, "c": 13.039}, "sites": [["Nb", "2g", 0, 0, 0.3705], ["Nb", "2h", "1/3", "2/3", 0.1814], ["In", "1a", 0, 0, 0], ["B", "2i", "2/3", "1/3", 0.2719], ["P", "1d", "1/3", "2/3", 0.5]], "relaxed_in": "r²SCAN", "starting_structure": "a calculated one from the Open Quantum Materials Database"}, "ground_state": {"method": "r²SCAN", "program": "dft", "energy_above_hull_meV_per_atom": 66, "magnetic_order": "none"}, "notes_on_the_results": {"notes": ["The plasma frequency is 2.14 eV in the ab plane and 2.01 along c, with a root mean square of 2.10. On their own k-mesh, these sums have 0.23 states per eV and atom at the Fermi level.", "The resistivity times λ is 39.8 × 10⁻¹⁶ Ω m² in the ab plane and 54.9 along c, with a harmonic mean of 43.8."]}, "run_times": {"this_property": ["r²SCAN single point with band energies, 2 runs (8 atoms, 432 k-points): 12 s (bands at 72 k-points) and 22 s (bands at 132 k-points) on 4 vCPUs (AMD EPYC).", "r²SCAN single point with band energies, 8 runs (8 atoms, 432 k-points): from 9 s (bands at 320 k-points) to 18 s (bands at 882 k-points) on 16 vCPUs, summing to 1.8 min.", "BoltzTraP2, band interpolation and Boltzmann transport, 5 runs (8 atoms, 6 bands): from 4 s (72 irreducible k-points) to 40 s (2,240 irreducible k-points) on 4 vCPUs (Intel Xeon), summing to 60 s.", "Together these used 34 vCPU-minutes."]}}